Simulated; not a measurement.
{"formula": "Ba2AgSb", "space_group": "Fm-3m", "property": "self-trapping of a carrier as a small polaron", "of": {"carrier": "hole"}, "method": {"name": "r²SCAN+rVV10 supercell at one k-point, searched from several distortions in PBEsol, with the carrier's self-interaction avoided by taking its energy from an orbital of the distorted, neutral cell and its forces from a run with a twentieth of it", "program": "VASP 6.6.1, with our DFT code for the permittivities", "known_error": "In 34 cases in oxides and halides, of which only three were free holes, it agreed with measurement on whether a carrier traps itself."}, "notes": ["A starting distortion around a single atom was calculated for Sb, Ag and Ba.", "The values leave out spin–orbit coupling."], "caution": "The crystal's structure or ground state is in some doubt; see the notes after the results.", "structure": {"cell": {"a": 8.259}, "sites": [["Ba", "8c", 0.25, 0.25, 0.25], ["Ag", "4a", 0, 0, 0], ["Sb", "4b", 0.5, 0.5, 0.5]], "relaxed_in": "r²SCAN+rVV10", "starting_structure": "a calculated one from the Alexandria database"}, "values": {"trapping_energy_eV": 0.0}, "ground_state": {"method": "r²SCAN+rVV10", "program": "our DFT code", "energy_above_hull_meV_per_atom": 48, "magnetic_order": "none"}, "notes_on_the_results": {"notes": ["The supercell has 48 atoms, and its images lie 11.7 Å apart. In that cell, at one mean-value k-point, away from Γ, VASP relaxed three starting distortions with PBEsol, in which none bound the hole, and then the likeliest of them with r²SCAN+rVV10. In r²SCAN+rVV10, at that k-point, the undistorted cell's highest filled orbital is 40% on Sb, 38% on Ag and 21% on Ba, counting only what lies within spheres about the atoms.", "No self-trapped hole was found. From the likeliest starting structure it spread too far to count as localised in both functionals, even when the forces that it exerts on the atoms were artificially increased. So the trapping energy is given as 0. A large polaron, wider than the cell, isn't ruled out.", "The remaining notes are on the crystal's structure and ground state.", "In r²SCAN+rVV10, a gap as narrow as this crystal's is often half the real one, or less."]}, "run_times": {"this_property": ["Our DFT code, r²SCAN single point, 2 runs (4 atoms): 5 s (4×4×4 k-mesh) and 6 s (7×7×7 k-mesh) on 4 vCPUs (AMD EPYC).", "Our DFT code, r²SCAN single point with band energies, 4 runs (4 atoms, 6×6×6 k-mesh): from 5 s (bands at 7 k-points) to 8 s (bands at 49 k-points) on 4 vCPUs (AMD EPYC), summing to 26 s.", "Our DFT code, r²SCAN DFPT Γ-point phonons, permittivity and Born charges with their ground state (4 atoms, 6×6×6 k-mesh, 9×9×9 k-mesh for the density and further k-points of its own for the field's response): 98 s on 4 vCPUs (Intel Xeon)."]}}